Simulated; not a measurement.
{"formula": "Ta3B4", "space_group": "Immm", "property": "phonon-limited electrical resistivity", "method": {"name": "Harmonic phonons and their coupling to the electrons by linear response in r²SCAN, without spin–orbit coupling, and then the Boltzmann equation, whose result our own script scales to the converged plasma energy", "program": "dft", "known_error": "In our tests it gave 0.35 to 1.6 times the measured resistivities of 37 compounds, and typically 0.85 times."}, "notes": ["The mesh of phonons stands for a supercell 13 Å wide. The electrons' smearing of 0.4 eV, with which the phonons were calculated, can hide a weak charge-density wave. For the sums over the Fermi surface, the phonons and their coupling were interpolated onto a much denser mesh.", "The resistivity that is given without an axis is the inverse of the conductivity's mean over directions, the mean free path is a mean too, and the plasma energy a root mean square.", "Spin–orbit coupling is left out, which may matter with Ta.", "In our tests on 20 superconductors, λ in r²SCAN was typically 1.5 times the value inferred from experiment."], "values": {"resistivity_300K_microohm_cm": 9.7, "resistivity_by_axis_300K_microohm_cm": {"a": 7.9, "b": 10, "c": 12}, "resistivity_rise_300K_percent_per_K": 0.44, "resistivity_77K_microohm_cm": 1.0, "resistivity_of_8nm_wire_along_best_of_three_axes_300K_microohm_cm": 18, "current_weighted_mean_free_path_300K_nm": 12, "drude_lifetime_300K_fs": 13, "electronic_thermal_conductivity_by_wiedemann_franz_300K_W_per_m_K": 76, "plasma_energy_eV": 6.1, "plasma_energy_by_axis_eV": {"a": 6.7, "b": 6.0, "c": 5.7}, "root_mean_square_fermi_speed_1e6_m_per_s": 0.78, "states_of_both_spins_at_fermi_level_per_eV_per_atom": 0.24, "electron_phonon_coupling_lambda": 0.37, "transport_electron_phonon_coupling": 0.38, "phonon_energy_below_which_half_of_the_transport_coupling_lies_meV": 22, "phonon_energy_below_which_half_of_the_resistivity_at_77K_lies_meV": 20}, "structure": {"cell": {"a": 3.134, "b": 3.285, "c": 14.01}, "sites": [["Ta", "2a", 0, 0, 0], ["Ta", "4j", 0.5, 0, 0.1852], ["B", "4i", 0, 0, 0.4358], ["B", "4j", 0.5, 0, 0.3666]], "relaxed_in": "r²SCAN", "starting_structure": "a calculated one from the Materials Project"}, "ground_state": {"method": "r²SCAN", "program": "dft", "energy_above_hull_meV_per_atom": 0, "magnetic_order": "none"}, "notes_on_the_results": {"notes": ["In μΩ cm, the resistivity is 1207 times the transport coupling, λ_tr, over the square of the plasma energy in eV, times 0.81 for how fully 300 K excites the phonons, and times 0.97 for the rest: the current favours the states that scatter least, and the bands change within kT of the Fermi level. The rise with temperature and the value at 77 K are by Ziman's formula, which at 77 K lay 10 to 80% above the full Boltzmann equation in our tests.", "The wire is a square one along a, the best of three directions at right angles, whose walls scatter every electron diffusely. Wires in other directions may differ: in our two tests on cubic metals, they gave up to 7% more in NiAl, and about twice as much in ReO₃.", "The mean free path isn't scaled to the converged plasma energy, and its convergence with the mesh for the Fermi surface wasn't checked. With an eighth of the points on the mesh for the Fermi surface, the resistivity comes out 5% higher, and changes by up to 6% along single directions, and the wire's differs by 5%. That is usually mostly the coarser mesh's own error, and no error bar. The full mesh's density of states is within 3% of the converged one. The phonons' own mesh wasn't refined. The phonons were calculated directly at none of the wavevectors that would double the primitive cell, so an instability there could be missed."]}, "run_times": {"this_property": ["r²SCAN single point, 2 runs (7 atoms): 5 s (144 k-points) and 11 s (1,296 k-points) on 4 vCPUs (AMD EPYC).", "r²SCAN relaxation (7 atoms, 512 k-points, 4 steps): 10 s on 4 vCPUs (AMD EPYC).", "r²SCAN DFPT electron–phonon coupling with its ground state, Boltzmann resistivity and Eliashberg equations (7 atoms, 200 k-points, 25-point q-mesh, 5,400-point fine k- and q-mesh): 67 min on 16 vCPUs (AMD EPYC).", "Together these used 18 vCPU-hours."]}}